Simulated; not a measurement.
{"material": "amorphous Ta₅₉Al₄₁ oxide", "family": "optical oxide films and glasses", "design": {"base": "Ta", "second": "Al", "second_percent": 41, "third": null, "third_percent": 0, "fourth": null, "fourth_percent": 0}, "nominal_atomic_percent": {"Al": 13.27, "O": 67.64, "Ta": 19.09}, "method": "One cell of this glass, which learned potentials quenched from the melt and DFT then relaxed. One cell's values scatter about the glass's. Springs kept the hot anions from pairing. So fast a quench leaves more disorder than a real glass has, and the composition may really crystallise or unmix. VASP then calculated the cells in r²SCAN+rVV10 at one k-point, without spin. A cell counts as relaxed if no force is over 0.15 eV/Å. A learned potential proposes how the ions follow a strain or a field, and directions in which it slides are pinned. That can leave one cell's modulus a fifth too high. The moduli are Voigt's averages, an upper bound. Neighbours are counted within 1.32 times the cation's usual distance to its three nearest anions, and their means are over the cations. The mean bond length averages each kind of bond's median. The formation energy is from the elements' crystals and molecules, whose runs had their own cutoff and k-meshes, with no correction. The electrons' responses are plain r²SCAN's. The spectrum is of independent electrons on a finer mesh, with the empty bands raised by HSE06's shift. Tauc's line is fitted where α is 30,000 to 200,000 per cm, and no gap is given where it ends well below the cells' lowest transitions. The index is at 633 nm, from ε∞ in a finite field, with that spectrum's dispersion.", "check_against_measurements": {"summary": "Against measurements on dense films and bulk glasses of oxides and oxynitrides, this method's mean error, and its root-mean-square error in a change, were: density 1% low and 5% (45 cases); Young's modulus 18% low and 21% (29 cases); index 1% high and 3% (34 cases); dielectric constant κ 3% low and 37% (76 cases); Tauc gap 13% low and 23% (31 cases, and 1 with no value). Over amorphous materials of all sorts, they were 1% high and 2% for 50 bond lengths, and 1% high and 13% for 53 coordination numbers. No formation energy or thermal conductivity was compared.", "properties": {"density": {"bar": "met", "least_change_taken_as_resolved": "12%"}, "Young's modulus": {"bar": "missed, with an error in a change of 21% (23% among films), against a bar of 11% and 64% for predicting no change", "least_change_taken_as_resolved": "26%"}, "refractive index": {"bar": "missed, with an error in a change of 4.1% among films, against a bar of 3.5% and 19% for predicting no change", "least_change_taken_as_resolved": "7%"}, "dielectric constant κ": {"bar": "missed, with an error in a change of 37% (45% among films), against a bar of 15% and 90% for predicting no change", "least_change_taken_as_resolved": "57%"}, "Tauc gap": {"bar": "missed, with an error in a change of 23%, against a bar of 9% and 39% for predicting no change", "least_change_taken_as_resolved": "26%"}, "mean bond length": {"bar": "missed, with an error in a change of 2.7% among films, against a bar of 2% and 22% for predicting no change", "least_change_taken_as_resolved": "4%"}, "mean coordination number": {"bar": "missed, with an error in a change of 13% (15% among films), against a bar of 10% and 69% for predicting no change", "least_change_taken_as_resolved": "17%"}}}, "atoms_in_the_cell": {"Al": 13, "O": 67, "Ta": 19}, "density_g_per_cm3": 6.323, "youngs_modulus_gpa": 94.893, "mean_coordination": 5.188, "mean_bond_length_angstrom": 1.916, "formation_energy_ev_per_atom": -3.082, "static_dielectric_constant": 13.119, "refractive_index": 1.957, "tauc_gap_ev": 4.86, "bulk_modulus_gpa": 60.528, "shear_modulus_gpa": 38.303, "electronic_dielectric_constant": 3.701, "hse06_gap_between_levels_at_gamma_ev": 4.494, "failures": [], "structure_from_the_learned_potential": {"cubic_cell_side_angstrom": 10.985, "positions_angstrom": {"Al": [[10.633, 3.328, 4.971], [9.115, 1.508, 7.395], [1.917, 5.083, 3.726], [1.608, 6.201, 9.396], [4.943, 6.077, 3.734], [1.296, 5.357, 1.004], [5.535, 9.217, 4.342], [0.543, 8.351, 7.238], [6.524, 0.7, 6.031], [10.271, 7.661, 10.171], [4.196, 6.47, 0.458], [5.209, 4.086, 9.458], [6.313, 7.646, 1.878]], "O": [[9.123, 0.438, 0.747], [10.52, 9.745, 2.485], [7.977, 5.642, 6.086], [8.619, 3.644, 0.481], [0.961, 10.982, 10.504], [2.039, 4.066, 10.869], [5.777, 7.384, 0.12], [1.194, 3.982, 4.76], [1.908, 1.629, 7.927], [2.439, 6.549, 0.102], [4.499, 4.814, 10.898], [1.149, 0.702, 2.758], [6.185, 2.689, 9.839], [3.149, 6.141, 4.382], [3.726, 1.952, 2.8], [9.733, 9.414, 9.938], [4.62, 6.782, 2.132], [9.951, 7.428, 3.943], [2.868, 1.852, 10.888], [10.478, 2.27, 6.375], [7.81, 7.981, 5.189], [4.622, 0.274, 10.01], [5.842, 1.618, 4.755], [8.386, 1.122, 9.117], [3.777, 3.472, 8.684], [3.717, 8.821, 6.608], [1.247, 4.633, 8.488], [7.747, 8.526, 1.036], [3.172, 10.472, 1.541], [10.935, 2.45, 9.895], [1.519, 7.496, 6.047], [0.067, 5.751, 10.518], [8.568, 7.126, 9.854], [10.142, 2.367, 3.47], [5.347, 3.13, 1.353], [8.282, 0.321, 6.328], [9.209, 4.557, 8.781], [2.246, 0.828, 5.189], [8.871, 5.725, 2.338], [2.674, 4.428, 2.236], [10.953, 7.851, 0.809], [6.78, 6.509, 3.277], [5.91, 0.856, 7.65], [9.931, 8.715, 6.689], [0.521, 7.544, 8.821], [6.212, 9.241, 2.73], [7.613, 3.102, 2.944], [4.934, 7.603, 4.723], [8.407, 10.954, 3.302], [10.923, 4.046, 1.342], [6.355, 9.986, 5.643], [5.25, 4.319, 3.877], [1.376, 9.912, 7.218], [3.86, 9.874, 4.183], [10.734, 10.939, 5.104], [10.44, 0.451, 8.055], [7.867, 2.818, 6.999], [0.972, 6.134, 2.613], [3.153, 6.618, 8.54], [9.475, 4.583, 4.39], [1.797, 8.593, 3.514], [6.283, 0.855, 1.932], [2.999, 9.238, 9.714], [6.216, 5.022, 8.387], [5.637, 8.095, 8.807], [6.96, 10.324, 10.569], [7.667, 9.143, 8.2]], "Ta": [[7.796, 4.56, 7.562], [3.542, 3.272, 1.049], [10.282, 0.39, 3.409], [9.244, 3.93, 2.384], [7.211, 8.377, 10.042], [0.199, 7.991, 2.624], [0.946, 0.617, 6.656], [10.084, 0.218, 10.056], [2.938, 8.015, 4.962], [8.434, 6.357, 4.269], [2.889, 10.857, 10.775], [2.845, 0.397, 3.414], [8.208, 9.318, 6.473], [10.098, 4.019, 10.422], [6.351, 0.917, 9.419], [7.503, 10.54, 1.659], [5.824, 2.666, 3.193], [3.884, 8.28, 8.369], [2.043, 3.107, 9.127]]}}, "structure_relaxed_by_dft": {"cubic_cell_side_angstrom": 10.848, "positions_angstrom": {"Al": [[10.533, 3.328, 4.918], [8.918, 1.761, 7.373], [1.829, 5.279, 3.687], [1.723, 6.11, 9.255], [4.986, 5.98, 3.682], [1.349, 5.511, 1.049], [6.194, 8.742, 4.449], [0.538, 8.146, 7.082], [6.241, 0.785, 5.991], [10.213, 7.537, 9.987], [4.237, 6.311, 0.451], [5.213, 3.981, 9.525], [6.287, 7.553, 1.742]], "O": [[9.208, 0.43, 0.825], [9.242, 9.368, 2.699], [8.033, 5.911, 6.154], [8.819, 3.606, 0.427], [0.965, 10.65, 10.168], [1.8, 3.935, 10.67], [5.62, 7.439, 10.802], [1.145, 4.147, 4.722], [1.939, 1.577, 7.54], [2.515, 6.491, 0.055], [4.448, 4.636, 0.07], [0.548, 10.321, 2.469], [6.069, 2.553, 10.051], [3.217, 6.147, 4.277], [2.363, 1.645, 2.411], [9.471, 9.247, 9.79], [4.695, 6.714, 2.093], [10.067, 7.35, 4.116], [2.759, 1.742, 10.451], [10.335, 2.268, 6.295], [7.823, 8.217, 5.004], [4.635, 0.071, 9.828], [5.568, 1.619, 4.645], [8.332, 1.275, 9.096], [3.878, 3.421, 8.515], [3.743, 8.69, 6.663], [1.288, 4.547, 8.396], [7.713, 8.278, 0.876], [3.108, 10.145, 1.419], [0.065, 2.216, 9.647], [1.57, 7.352, 5.904], [0.144, 5.838, 10.491], [8.539, 6.967, 9.389], [10.141, 2.287, 3.439], [4.691, 2.618, 1.61], [7.998, 0.732, 6.271], [9.468, 4.564, 8.786], [1.376, 0.661, 4.665], [8.939, 5.773, 2.338], [2.565, 4.562, 2.195], [10.796, 8.059, 0.775], [6.831, 6.545, 3.289], [5.75, 1.14, 7.616], [9.69, 8.376, 6.842], [0.649, 7.443, 8.692], [6.271, 9.103, 2.719], [7.613, 3.097, 2.701], [5.02, 7.488, 4.769], [8.077, 0.448, 3.412], [0.145, 4.061, 1.489], [6.304, 9.928, 5.692], [5.318, 4.24, 3.681], [1.299, 9.738, 6.993], [3.704, 9.868, 4.283], [9.997, 10.449, 5.244], [10.103, 0.334, 7.812], [7.917, 3.249, 7.148], [0.957, 6.403, 2.561], [3.311, 6.368, 8.386], [9.285, 4.498, 4.393], [1.809, 8.657, 3.522], [6.323, 0.819, 1.814], [3.042, 8.931, 9.542], [6.314, 5.017, 8.658], [5.957, 7.798, 8.386], [7.01, 10.231, 10.523], [7.58, 9.543, 8.097]], "Ta": [[7.931, 4.961, 7.782], [2.948, 2.967, 1.224], [9.906, 0.326, 3.508], [9.261, 3.959, 2.345], [7.288, 8.346, 9.738], [0.059, 8.244, 2.58], [0.73, 0.556, 6.512], [9.95, 0.216, 9.919], [3.062, 7.995, 4.964], [8.495, 6.375, 4.294], [2.885, 10.581, 10.487], [2.382, 10.659, 3.206], [8.339, 9.58, 6.374], [10.387, 3.917, 10.314], [6.338, 0.91, 9.346], [7.561, 10.303, 1.675], [5.902, 2.538, 3.068], [4.117, 7.995, 8.316], [2.159, 2.956, 8.855]]}}, "run_times": ["melt and quench on the learned potential PET-MAD-S 1.6 (with VASP's single points, to correct its pressure), 6 runs (98 to 99 atoms): 3,895 to 5,531 s each on 4 vCPUs (Intel Xeon).", "r²SCAN+rVV10 relaxation in VASP, 6 runs (98 to 99 atoms): 377 to 1,329 s each on 16 vCPUs (AMD EPYC, Intel Xeon).", "r²SCAN response to a field in VASP, 4 runs (99 atoms): 1,752 to 2,695 s each on 16 vCPUs (AMD EPYC).", "r²SCAN+rVV10 force constants in VASP, 4 runs (99 atoms): 688 to 1,130 s each on 16 vCPUs (AMD EPYC).", "r²SCAN+rVV10 elastic constants in VASP, 6 runs (98 to 99 atoms): 780 to 1,832 s each on 16 vCPUs (AMD EPYC, Intel Xeon).", "HSE06 levels in VASP, 4 runs (99 atoms): 171 to 232 s each on 16 vCPUs (AMD EPYC, Intel Xeon).", "r²SCAN optical spectrum in VASP, 4 runs (99 atoms): 556 to 743 s each on 16 vCPUs (AMD EPYC, Intel Xeon).", "r²SCAN response to a field in VASP (again, by damped steps, as the Born charges had missed their sum rule) (99 atoms): 4,012 s on 16 vCPUs (AMD EPYC)."]}